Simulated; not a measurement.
{"formula": "SrMgSnSe4", "space_group": "Fdd2", "property": "relaxed structure and ground state", "method": {"name": "rVV10", "program": "VASP 6.6.1", "in_general": "The crystal is relaxed with density functional theory in VASP, a plane-wave PAW code, using rVV10, a nonlocal van der Waals functional, with spin. DFT starts from a learned potential's guess (PET-MAD or PET-OMat) where that lies near the starting structure, and from the starting structure too where the guess goes far. A few collinear magnetic orders are tried wherever a moment survives, and the relaxation keeps the starting symmetry unless such an order lowers it. All this is at 0 K, for perfectly ordered crystals, without zero-point energy, spin–orbit coupling or a Hubbard U. VASP gives the energies, forces and stresses, and our own optimiser moves the atoms and the cell, with the stress corrected for the finite cutoff."}, "values": {"volume_Å3_per_atom": 29.71, "density_g_per_cm3": 4.36, "formation_energy_eV_per_atom": -1.094, "band_gap_eV": 1.55, "least_direct_gap_eV": 1.55, "magnetic_order": "none"}, "structure": {"cell": {"a": 22.093, "b": 22.165, "c": 13.588}, "sites": [["Sr", "8a", 0, 0, 0], ["Sr", "8a", 0, 0, 0.4966], ["Sr", "16b", 0.0017, 0.2473, 0.9979], ["Mg", "16b", 0.0728, 0.3743, 0.2832], ["Mg", "16b", 0.1123, 0.3764, 0.7497], ["Sn", "16b", 0.0696, 0.1252, 0.2075], ["Sn", "16b", 0.1146, 0.1247, 0.7473], ["Se", "16b", 0.0313, 0.1232, 0.8791], ["Se", "16b", 0.0331, 0.3758, 0.6127], ["Se", "16b", 0.0362, 0.3742, 0.1031], ["Se", "16b", 0.0383, 0.1268, 0.39], ["Se", "16b", 0.1237, 0.2157, 0.627], ["Se", "16b", 0.1243, 0.0357, 0.6233], ["Se", "16b", 0.1244, 0.0337, 0.1273], ["Se", "16b", 0.1246, 0.2153, 0.1242]], "relaxed_in": "rVV10", "starting_structure": "a measured one from the Crystallography Open Database", "before_relaxation": {"space_group": "Fdd2", "cell": {"a": 21.76, "b": 21.858, "c": 13.406}, "sites": [["Sr", "8a", 0, 0, 0], ["Sr", "8a", 0, 0, 0.4958], ["Sr", "16b", 0.002, 0.2473, 0.9963], ["Mg", "16b", 0.0738, 0.3746, 0.2809], ["Mg", "16b", 0.1118, 0.3765, 0.7493], ["Sn", "16b", 0.0693, 0.1251, 0.2063], ["Sn", "16b", 0.1148, 0.1246, 0.7467], ["Se", "16b", 0.0317, 0.1232, 0.875], ["Se", "16b", 0.0323, 0.3758, 0.614], ["Se", "16b", 0.0377, 0.3743, 0.1014], ["Se", "16b", 0.0395, 0.1267, 0.3861], ["Se", "16b", 0.1225, 0.2146, 0.6289], ["Se", "16b", 0.1234, 0.037, 0.6249], ["Se", "16b", 0.1241, 0.0352, 0.1288], ["Se", "16b", 0.1236, 0.2144, 0.1262]]}}, "measured": ["Measured at an unlisted temperature: a = 21.760 Å, b = 21.858 Å and c = 13.406 Å (Assoud et al., Chemistry of Materials, 2004; COD 4000405). The relaxed volume is 4.3% larger. In the measured cell, the relaxed fractional coordinates put every atom within 0.06 Å of its measured place."], "notes_on_the_results": {"notes": ["Relaxed SrMgSnSe₄: space group Fdd2, 56 atoms in the primitive cell, 29.71 Å³ per atom, 4.36 g/cm³", "Neighbours: Sr1, Sr2 and Sr3 have 8 Se at 3.23 to 3.38 Å. Mg1 and Mg2 have 4 Se at 2.55 to 2.65 Å [MgSe₄, with angles of 98 to 127°]. Sn1 and Sn2 have 4 Se at 2.57 to 2.62 Å [SnSe₄, with angles of 100 to 123°]. Se1, Se2, Se3, Se4, Se5, Se6, Se7 and Se8 have 1 Sn at 2.57 to 2.62 Å, 1 Mg at 2.55 to 2.65 Å and 2 Sr at 3.23 to 3.38 Å. The shortest Mg–Sn distance is 3.36 Å.", "Formation energy: −1.094 eV per atom, from fcc Sr (space group Fm-3m), hcp Mg (space group P6_3/mmc), grey Sn (space group Fd-3m) and trigonal Se (space group P3_121).", "Magnetism: no moments survive from a start with parallel spins.", "Band gap (rVV10): 1.55 eV, direct, at Γ."]}, "run_times": {"this_calculation": ["The learned potential PET-MAD, first guess at the structure, which DFT may not use (56 atoms): 12 s on 4 vCPUs (Intel Xeon).", "VASP, rVV10 single point, 2 runs (56 atoms): 13 min (4 k-points, spin-polarised, light settings) and 28 min (16 k-points) on 32 vCPUs (AMD EPYC).", "The learned potential PET-OMat, finite-difference Hessian to precondition DFT's relaxation (56 atoms): 20 s on 4 vCPUs (AMD EPYC).", "VASP, rVV10 relaxation (56 atoms, 4 k-points, 5 steps): 2.6 h on 32 vCPUs (AMD EPYC).", "VASP, rVV10 single point with band energies (56 atoms, 9 k-points, bands at 16 k-points): 74 min on 32 vCPUs (AMD EPYC).", "Together these used 144 vCPU-hours."]}}